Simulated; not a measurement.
{"formula": "C14H13N3OS", "space_group": "P-1", "property": "electric field gradients and quadrupole couplings", "method": {"name": "r²SCAN+rVV10", "program": "dft", "known_error": "In our tests on 74 crystals, 83 quadrupole couplings of various elements lay typically 10% from the measured ones, and within 25% four times in five, though small ones can be far off."}, "notes": ["The gradients are for atoms at rest. Vzz is the tensor's principal value of largest size. A coupling is the size of eQVzz/h, for the isotope's tabulated quadrupole moment Q (Stone, IAEA, INDC(NDS)-0833, 2021). A site's number counts its element's sites in the structure's order.", "Our tests had no ²H, and no ¹⁴N in a molecule. Where water or a CH₃, NH₃ or NH₄ group turns, a measured coupling is an average, and can be far smaller.", "The remaining notes are on the crystal's structure and ground state.", "In a crystal of molecules, the gap in r²SCAN+rVV10 was typically 35 to 45% narrower than by G₀W₀ in our tests."], "caution": "Some of these results are doubtful; see the notes after them.", "values": {"sites": {"C1": {"Vzz_1e21_V_per_m2": 3.56, "asymmetry": 0.16}, "C2": {"Vzz_1e21_V_per_m2": 2.89, "asymmetry": 0.08}, "C3": {"Vzz_1e21_V_per_m2": 3.11, "asymmetry": 0.14}, "C4": {"Vzz_1e21_V_per_m2": 1.99, "asymmetry": 0.82}, "C5": {"Vzz_1e21_V_per_m2": 3.07, "asymmetry": 0.07}, "C6": {"Vzz_1e21_V_per_m2": 3.46, "asymmetry": 0.08}, "C7": {"Vzz_1e21_V_per_m2": 3.09, "asymmetry": 0.69}, "C8": {"Vzz_1e21_V_per_m2": 3.43, "asymmetry": 0.75}, "C9": {"Vzz_1e21_V_per_m2": 3.02, "asymmetry": 0.08}, "C10": {"Vzz_1e21_V_per_m2": 3.55, "asymmetry": 0.17}, "C11": {"Vzz_1e21_V_per_m2": 2.74, "asymmetry": 0.45}, "C12": {"Vzz_1e21_V_per_m2": 2.25, "asymmetry": 0.95}, "C13": {"Vzz_1e21_V_per_m2": 2.6, "asymmetry": 0.17}, "C14": {"Vzz_1e21_V_per_m2": 3.0, "asymmetry": 0.25}, "H1": {"Vzz_1e21_V_per_m2": 2.85, "asymmetry": 0.04, "isotope": "2H", "quadrupole_coupling_size_MHz": 0.197, "highest_NQR_line_MHz": 0.15}, "H2": {"Vzz_1e21_V_per_m2": 2.87, "asymmetry": 0.06, "isotope": "2H", "quadrupole_coupling_size_MHz": 0.199, "highest_NQR_line_MHz": 0.152}, "H3": {"Vzz_1e21_V_per_m2": 2.73, "asymmetry": 0.08, "isotope": "2H", "quadrupole_coupling_size_MHz": 0.189, "highest_NQR_line_MHz": 0.146}, "H4": {"Vzz_1e21_V_per_m2": 2.87, "asymmetry": 0.08, "isotope": "2H", "quadrupole_coupling_size_MHz": 0.198, "highest_NQR_line_MHz": 0.153}, "H5": {"Vzz_1e21_V_per_m2": 2.92, "asymmetry": 0.06, "isotope": "2H", "quadrupole_coupling_size_MHz": 0.202, "highest_NQR_line_MHz": 0.154}, "H6": {"Vzz_1e21_V_per_m2": 2.85, "asymmetry": 0.05, "isotope": "2H", "quadrupole_coupling_size_MHz": 0.197, "highest_NQR_line_MHz": 0.15}, "H7": {"Vzz_1e21_V_per_m2": 2.8, "asymmetry": 0.05, "isotope": "2H", "quadrupole_coupling_size_MHz": 0.194, "highest_NQR_line_MHz": 0.148}, "H8": {"Vzz_1e21_V_per_m2": 3.0, "asymmetry": 0.15, "isotope": "2H", "quadrupole_coupling_size_MHz": 0.207, "highest_NQR_line_MHz": 0.163}, "H9": {"Vzz_1e21_V_per_m2": 3.02, "asymmetry": 0.2, "isotope": "2H", "quadrupole_coupling_size_MHz": 0.209, "highest_NQR_line_MHz": 0.167}, "H10": {"Vzz_1e21_V_per_m2": 2.9, "asymmetry": 0.05, "isotope": "2H", "quadrupole_coupling_size_MHz": 0.201, "highest_NQR_line_MHz": 0.153}, "H11": {"Vzz_1e21_V_per_m2": 2.54, "asymmetry": 0.07, "isotope": "2H", "quadrupole_coupling_size_MHz": 0.175, "highest_NQR_line_MHz": 0.135}, "H12": {"Vzz_1e21_V_per_m2": 2.65, "asymmetry": 0.08, "isotope": "2H", "quadrupole_coupling_size_MHz": 0.183, "highest_NQR_line_MHz": 0.141}, "H13": {"Vzz_1e21_V_per_m2": 2.84, "asymmetry": 0.08, "isotope": "2H", "quadrupole_coupling_size_MHz": 0.196, "highest_NQR_line_MHz": 0.151}, "O": {"Vzz_1e21_V_per_m2": -15.5, "asymmetry": 0.14, "isotope": "17O", "quadrupole_coupling_size_MHz": 9.59, "highest_NQR_line_MHz": 2.87}, "N1": {"Vzz_1e21_V_per_m2": -9.43, "asymmetry": 0.24, "Vzz_axis": "at 59° to its shortest bond (to C)", "isotope": "14N", "quadrupole_coupling_size_MHz": 4.66, "highest_NQR_line_MHz": 3.77}, "N2": {"Vzz_1e21_V_per_m2": -6.72, "asymmetry": 0.49, "Vzz_axis": "at 88° to the line to its nearest atom, an H", "isotope": "14N", "quadrupole_coupling_size_MHz": 3.32, "highest_NQR_line_MHz": 2.9}, "N3": {"Vzz_1e21_V_per_m2": -6.26, "asymmetry": 0.61, "Vzz_axis": "at 89° to the line to its nearest atom, an H", "isotope": "14N", "quadrupole_coupling_size_MHz": 3.09, "highest_NQR_line_MHz": 2.79}, "S": {"Vzz_1e21_V_per_m2": 20.3, "asymmetry": 0.75, "isotope": "33S", "quadrupole_coupling_size_MHz": 34.0, "highest_NQR_line_MHz": 18.5}}}, "structure": {"cell": {"a": 8.356, "b": 8.587, "c": 8.692, "alpha": 94.42, "beta": 92.86, "gamma": 93.15}, "sites": [["C", "2i", 0.0259, 0.2019, 0.1524], ["C", "2i", 0.0283, 0.4999, 0.3022], ["C", "2i", 0.0748, 0.5397, 0.8267], ["C", "2i", 0.0771, 0.6895, 0.9025], ["C", "2i", 0.1278, 0.2415, 0.2819], ["C", "2i", 0.13, 0.3908, 0.3569], ["C", "2i", 0.1627, 0.0509, 0.6312], ["C", "2i", 0.1752, 0.7367, 0.0471], ["C", "2i", 0.2246, 0.0981, 0.7792], ["C", "2i", 0.3606, 0.0296, 0.834], ["C", "2i", 0.3608, 0.8799, 0.5904], ["C", "2i", 0.3943, 0.6519, 0.2174], ["C", "2i", 0.4294, 0.9175, 0.7393], ["C", "2i", 0.4364, 0.7624, 0.4834], ["H", "2i", 0.0249, 0.0857, 0.0947], ["H", "2i", 0.0308, 0.6168, 0.3593], ["H", "2i", 0.0542, 0.099, 0.5856], ["H", "2i", 0.1502, 0.4523, 0.8697], ["H", "2i", 0.1653, 0.1836, 0.8504], ["H", "2i", 0.2034, 0.1539, 0.3249], ["H", "2i", 0.2108, 0.4222, 0.4576], ["H", "2i", 0.2657, 0.8237, 0.3127], ["H", "2i", 0.3454, 0.5757, -0.0073], ["H", "2i", 0.4116, 0.0648, 0.9493], ["H", "2i", 0.4335, 0.6479, 0.5315], ["H", "2i", 0.4361, 0.2039, 0.5254], ["H", "2i", 0.465, 0.14, 0.2223], ["O", "2i", 0.1389, 0.846, 0.1362], ["N", "2i", 0.2298, 0.9451, 0.5373], ["N", "2i", 0.3054, 0.65, 0.0784], ["N", "2i", 0.3556, 0.7504, 0.3323], ["S", "2i", 0.4574, 0.4715, 0.7659]], "relaxed_in": "r²SCAN+rVV10", "starting_structure": "a measured one from the Crystallography Open Database"}, "ground_state": {"method": "r²SCAN+rVV10", "program": "dft", "energy_above_hull_meV_per_atom": 191, "magnetic_order": "none"}, "notes_on_the_results": {"notes": ["By Löwdin's projections, N1's p orbital along the axis of Vzz holds 1.61 electrons, and the two across it 1.16 each on average; N2's p orbital along the axis of Vzz holds 1.57 electrons, and the two across it 1.24 each on average; N3's p orbital along the axis of Vzz holds 1.55 electrons, and the two across it 1.24 each on average. These counts move charge from anions to cations, so they compare only between sites with like neighbours, and to about 0.03 electron. In our tests such counts followed large changes of a gradient, but not always those of about 10%.", "Where the asymmetry is near 1, Vzz's sign and axis say little.", "The remaining notes are on the crystal's structure and ground state.", "Its volume ends 7% smaller than in the measured structure from which it began. The calculation leaves out thermal and zero-point expansion."]}, "run_times": {"this_property": ["r²SCAN+rVV10 single point with electric field gradients (64 atoms, 80 k-points): 30 s on 16 vCPUs (Intel Xeon).", "r²SCAN+rVV10 single point (64 atoms, 80 k-points): 45 s on 16 vCPUs (AMD EPYC).", "Together these used 20 vCPU-minutes."]}}